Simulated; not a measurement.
{"formula": "TlUH2Br8", "space_group": "P-1", "property": "effective masses", "method": {"name": "r²SCAN+rVV10 without spin–orbit coupling or phonons, as the bare bands' conductivity masses, averaged over each edge's carriers at 300 K", "program": "The DFT code and BoltzTraP2 26.3.1"}, "notes": ["A carrier's mass is the harmonic mean over directions.", "The distance to the next band is the least at one k-point, among the states within 0.1 eV of the edge.", "A density-of-states mass is that of one band with both spins which would hold as many carriers.", "The moments are held in their order, which a real crystal may have lost at 300 K. Another order, even of nearly the same energy, can halve or double a heavy mass.", "Values are capped at 50 mₑ. A heavier mass is only rough, and the interpolation's noise can make it far too light.", "In reality an actinide's 5f bands are much changed by spin–orbit coupling and by correlation, which are left out, so the figures for any edge that is made of them are only a rough guide.", "Coordinates of k are in the reciprocal axes of the conventional cell.", "The remaining notes are on the crystal's structure and ground state.", "A partly filled 5f shell has several states in r²SCAN, and a calculation can end in one that is up to 0.1 eV per atom above the lowest, with another gap and another ranking of the magnetic orders.", "The ground state's moments on uranium are the spins alone, without the orbital moments that spin–orbit coupling brings. The real moments on uranium, and their order, may be quite different, or they may vanish.", "r²SCAN puts the filled 5f levels of uranium too high and the empty ones too low, so the real gap may be much wider than r²SCAN's, as it was by 1.5 to 2 eV in our tests of three dioxides.", "With spin–orbit coupling a gap in r²SCAN+rVV10 is usually too narrow, so it needn't be nearer the real one than the gap without.", "r²SCAN+rVV10 can choose the wrong magnetic order, or give one to a crystal that really has none."], "caution": "Some of these results are doubtful; see the notes after them.", "values": {"electron_mass_mₑ": 10, "electron_masses_by_direction_mₑ": {"at 5° from c": 4.2, "at 5° from the normal to the ac plane": 29, "at 2° from the normal to the bc plane": "over 50"}, "electron_density_of_states_mass_mₑ": 7.0, "effective_density_of_conduction_states_at_300_K_per_cm3": 4.6e+20, "conduction_bottom_at": "zone-boundary point k = (0, 0.5, 0.5)", "distance_to_the_next_conduction_band_of_its_spin_eV": 0.0, "distance_to_the_conduction_bottom_of_the_other_spin_eV": 0.45, "hole_mass_mₑ": "over 50", "hole_masses_by_direction_mₑ": {"along a": "over 50", "across that direction": "over 50"}, "hole_density_of_states_mass_mₑ": 21, "effective_density_of_valence_states_at_300_K_per_cm3": 2.5e+21, "valence_top_at": "zone-boundary point k = (0, 0, 0.5)", "distance_to_the_next_valence_band_of_its_spin_eV": 0.34, "distance_to_the_valence_top_of_the_other_spin_eV": 0.32}, "structure": {"cell": {"a": 6.834, "b": 7.781, "c": 7.657, "alpha": 72.38, "beta": 87.46, "gamma": 85.59}, "sites": [["Tl", "1a", 0, 0, 0], ["U", "1g", 0, 0.5, 0.5], ["H", "2i", 0.3182, 0.3063, 0.1357], ["Br", "2i", 0.1815, 0.167, 0.5864], ["Br", "2i", 0.1789, 0.5835, 0.1608], ["Br", "2i", 0.2949, 0.6221, 0.6312], ["Br", "2i", 0.4038, 0.1318, 0.1313]], "relaxed_in": "r²SCAN+rVV10", "starting_structure": "a calculated one from the Alexandria database"}, "ground_state": {"method": "r²SCAN+rVV10", "program": "dft", "energy_above_hull_meV_per_atom": 10, "magnetic_order": "ferromagnetic", "kind_of_order_is_decided_in_this_method": false}, "notes_on_the_results": {"notes": ["Electrons, whose edge lies at the zone-boundary point k = (0, 0.5, 0.5): 4.15 mₑ at 5° from c, 28.9 at 5° from the normal to the ac plane and 90 at 2° from the normal to the bc plane, with a harmonic mean of 10.5. Their density-of-states mass, that of one band with both spins which would hold as many carriers as all their valleys do, is 6.95 mₑ. At the edge's own wavevector, the next band of its spin lies 0.08 eV higher. Among the states within 0.1 eV of the edge, that vertical distance falls to zero. The other spin's edge lies about 0.45 eV higher.", "The valence band comes within 0.02 eV of its top at the zone-boundary point k = (0, 0.5, 0.5) too.", "Holes, whose edge lies at the zone-boundary point k = (0, 0, 0.5): 5900 mₑ along a and over 100000 across that direction, with a harmonic mean of 17000. Their band comes within 0.02 eV of that edge at the zone-boundary point k = (0, 0.5, 0.5), where the gap counts as direct. Their density-of-states mass, that of one band with both spins which would hold as many carriers as all their valleys do, is 21.3 mₑ. At the edge's own wavevector, the next band of its spin lies 0.38 eV lower. Among the states within 0.1 eV of the edge, that vertical distance falls to about 0.34 eV. The other spin's edge lies about 0.32 eV lower.", "HSE06 puts the valence top at zone-boundary point k = (0, 0.5, 0), so the holes' masses may differ from these.", "The gap of these bands, 1.52 eV, is well under HSE06's, 2.65, so their edges may be other states than the real ones, or have other shapes.", "The remaining notes are on the crystal's structure and ground state.", "The magnetic order is undecided, since the lowest states are too close to rank with confidence."], "on_the_method": {"known_error": "We have no test on magnets or on bands as narrow as its electrons' and holes', whose masses depend strongly on the functional, and whose real carriers often hop as small polarons."}}, "run_times": {"this_property": ["r²SCAN+rVV10 single point with band energies, 5 runs (12 atoms, 120 k-points, spin-polarised): from 17 s (bands at 74 k-points) to 65 s (bands at 311 k-points) on 16 vCPUs, summing to 3.2 min.", "BoltzTraP2, band interpolation and Boltzmann transport (12 atoms, 13 bands, 345 irreducible k-points): 4 s on 4 vCPUs (AMD EPYC).", "Together these used 51 vCPU-minutes."]}}